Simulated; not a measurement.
{"formula": "LiNbO3", "space_group": "R-3", "property": "surface energy and band edges", "of": {"face": "(0 0 0 1)", "termination": "Li, with 3 O at 0.93 Å beneath it as cut"}, "method": {"name": "r²SCAN on a slab, with HSE06 for the band edges that are marked so", "program": "dft", "known_error": "In our tests on ten faces, ionisation energies were on average 0.4 eV off in HSE06 and 0.8 in r²SCAN, and up to 1.1 and 1.7 too low (MgO), and seven faces' affinities 0.3 and 0.4 eV off on average, and up to 0.9 and 1.2; the surface energy is untested."}, "notes": ["The cut breaks 25.5 Li–O (2.25 Å) bonds per nm², for the two new faces together.", "The slab is bare and stoichiometric. A learned potential (PET-OMat) chose its cut and starting positions, from which r²SCAN relaxed it, with its middle held. A reconstruction may have been missed.", "The remaining notes are on the crystal's structure and ground state.", "A real form can lie above another if it is made at high pressure or temperature. DFT can also misrank two forms, as r²SCAN puts rutile above anatase, and hcp Co above bcc.", "In a wide-gap oxide of Ti, V, Nb, Ta, Mo or W, the gap in r²SCAN is typically 0 to 15% below the measured edge of absorption, by our tests."], "values": {"surface_energy_J_per_m2": 0.33, "ionisation_energy_eV": 6.97, "electron_affinity_eV": 2.54, "ionisation_energy_hse06_eV": 7.73, "electron_affinity_hse06_eV": 2.23, "gap_at_face_eV": 4.42, "tensile_surface_stress_averaged_over_directions_N_per_m": -0.8, "outer_atoms_move_out_from_slab_middle_A": {"Li": -0.54}}, "measured": ["Measured on LiNbO3 (R3c): electron affinity 1.5 eV."], "structure": {"cell": {"a": 5.209, "c": 14.218}, "sites": [["Li", "6c", 0, 0, 0.1432], ["Nb", "6c", 0, 0, 0.3562], ["O", "18f", 0.0289, 0.3173, 0.2556]], "relaxed_in": "r²SCAN", "starting_structure": "a measured one from the Crystallography Open Database", "slab": {"atoms": 50, "thickness_A": 23.7, "surface_cell": {"a": 5.21, "b": 5.21, "gamma": 120.0}}}, "ground_state": {"method": "r²SCAN", "program": "dft", "energy_above_hull_meV_per_atom": 31, "magnetic_order": "none"}, "notes_on_the_results": {"notes": ["The remaining notes are on the crystal's structure and ground state.", "The crystal lies 31 meV per atom above another structure of this formula, a measured one (COD 2101175) in space group R3c."]}, "run_times": {"this_property": ["The learned potential PET-OMat, first guess at the structure, which DFT may not use (10 atoms): 11 s on 4 vCPUs (AMD EPYC).", "The learned potential PET-OMat, screening and relaxations of candidate slabs, 3 runs (at most 128 atoms): from 81 s (1 face) to 9.2 min (15 faces) on 16 vCPUs, summing to 13 min.", "r²SCAN relaxation in a fixed cell, 6 runs (cell with vacuum): from 7 s (30 atoms, 16 k-points, 5 steps) to 40 s (90 atoms, 8 k-points, 6 steps) on 16 vCPUs (AMD EPYC), summing to 1.9 min.", "r²SCAN single point, 6 runs: from 6 s (10 atoms, 108 k-points) to 15 s (40 atoms, 6 k-points, cell with vacuum) on 4 vCPUs (AMD EPYC), summing to 52 s.", "r²SCAN single point, 6 runs (cell with vacuum): from 7 s (50 atoms, 16 k-points) to 23 s (90 atoms, 8 k-points) on 16 vCPUs (AMD EPYC), summing to 77 s.", "r²SCAN single point with band energies, 3 runs (cell with vacuum): from 13 s (50 atoms, 16 k-points, bands at 14 k-points) to 55 s (90 atoms, 8 k-points, bands at 22 k-points) on 16 vCPUs (AMD EPYC), summing to 1.8 min.", "r²SCAN single point with band energies (10 atoms, 4×4×4 k-mesh, bands at 1 k-point): 4 s on 4 vCPUs (AMD EPYC).", "HSE06 single point with band energies (10 atoms, 4×4×4 k-mesh, bands at 3 k-points): 8 s on 16 vCPUs (AMD EPYC).", "HSE06 single point, 3 runs (cell with vacuum): from 55 s (30 atoms, 9 k-points) to 22 min (60 atoms, 6 k-points) on 16 vCPUs (AMD EPYC), summing to 27 min.", "Together these used 12 vCPU-hours.", "These runs were for 3 cuts of its faces together."]}}